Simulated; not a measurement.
{"formula": "SrGa2SnO6", "space_group": "R-3", "property": "band gap under pressure", "method": {"name": "r²SCAN, from cells of slightly less and more volume with the shape and atoms relaxed, at 0 K", "program": "dft", "known_error": "In our tests of r²SCAN on nine mostly stiff crystals without moments, the gap's dE/d ln V was on average 1.0 eV from the measured one and its dE/dP 7 meV per GPa, though a soft crystal's error per GPa can be many times that."}, "notes": ["The slopes leave out spin–orbit coupling, which can change them.", "The remaining notes are on the crystal's structure and ground state.", "The gap in r²SCAN is typically 20 to 30% too narrow, by our tests."], "values": {"gap_slope_with_pressure_meV_per_GPa": 53.3, "gap_slope_with_log_volume_eV": -5.76, "least_direct_gap_slope_with_log_volume_eV": -5.46, "hydrostatic_bulk_modulus_GPa": 108}, "structure": {"cell": {"a": 5.214, "c": 17.738}, "sites": [["Sr", "3a", 0, 0, 0], ["Ga", "6c", 0, 0, 0.1785], ["Sn", "3b", 0, 0, 0.5], ["O", "18f", 0.0044, 0.3236, 0.8925]], "relaxed_in": "r²SCAN", "starting_structure": "a calculated one from the Open Quantum Materials Database"}, "ground_state": {"method": "r²SCAN", "program": "dft", "energy_above_hull_meV_per_atom": 40, "band_gap_eV": 3.86, "band_gap_with_spin_orbit_eV": 3.86, "magnetic_order": "none"}, "notes_on_the_results": {"notes": ["With 2% less and more volume (steps of 0.02 in ln V), and the shape and atoms relaxed, the pressure changes by +2.27 and −2.05 GPa, which is a bulk modulus of 108 GPa. Each 1% of volume changes a by 0.23% and c by 0.55%.", "The r²SCAN gap changes by +116 meV when squeezed and by −114 meV when stretched, so dE/d ln V is −5.76 eV and dE/dP is 53.3 meV per GPa.", "The least direct gap changes by +108 meV when squeezed and by −110 meV when stretched, so its dE/d ln V is −5.46 eV and its dE/dP is 50.5 meV per GPa."]}, "run_times": {"this_property": ["r²SCAN relaxation in a fixed cell, 5 runs (10 atoms, 245 k-points): from 6 s (1 step) to 10 s (4 steps) on 16 vCPUs (AMD EPYC), summing to 41 s.", "r²SCAN single point with band energies, 3 runs (10 atoms, 81 k-points, bands at 52 k-points): 8 to 9 s each on 4 vCPUs (AMD EPYC), summing to 25 s.", "Together these used 13 vCPU-minutes."]}}